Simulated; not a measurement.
{"formula": "MnPtAu6", "space_group": "C2/m", "property": "Mössbauer parameters", "of": {"nucleus": "197Au"}, "method": {"name": "r²SCAN", "program": "dft", "known_error": "Those of linear gold(I) were 11 to 38% too small, and those of square-planar gold(III) up to 1.9 mm/s off, most of all where the measured one is near zero. These runs use the DFT code's usual PAW data, as the ground state did."}, "notes": ["The hyperfine field rests on the calculated magnetic order, leaves out its orbital and dipolar parts, which can be as large, and isn't given as a value. It has hardly been tested at this nucleus, and may be several times off.", "Spin–orbit coupling is left out, which can move the gradients at and beside Pt and Au. In our tests it moved some heavy elements' by next to nothing, and Bi's in Bi₂Se₃ by over half.", "The gradients are those of the magnetic state, whose order, uneven filling of the orbitals or slight distortion can give a site a gradient or an asymmetry that the structure's symmetry forbids.", "The remaining notes are on the crystal's structure and ground state.", "r²SCAN can give a metal moments that are too large, or that the real one lacks, and can choose the wrong order."], "caution": "Some of these results are doubtful; see the notes after them.", "values": {"sites": {"Au1": {"isomer_shift_mm_per_s": null, "quadrupole_splitting_mm_per_s": 0.75, "Vzz_1e21_V_per_m2": 6.93, "asymmetry": 0.37, "Vzz_axis": "at 16° to its shortest bond (to Mn)", "contact_hyperfine_field_T": null}, "Au2": {"isomer_shift_mm_per_s": null, "quadrupole_splitting_mm_per_s": -0.68, "Vzz_1e21_V_per_m2": -6.4, "asymmetry": 0.18, "Vzz_axis": "at 12° to its shortest bond (to Au)", "contact_hyperfine_field_T": null}, "Au3": {"isomer_shift_mm_per_s": null, "quadrupole_splitting_mm_per_s": 0.12, "Vzz_1e21_V_per_m2": 1.16, "asymmetry": 0.17, "Vzz_axis": "at 77° to its shortest bond (to Au)", "contact_hyperfine_field_T": null}}}, "structure": {"cell": {"a": 9.087, "b": 4.081, "c": 8.197, "beta": 117.06}, "sites": [["Mn", "2a", 0, 0, 0], ["Pt", "2c", 0, 0, 0.5], ["Au", "4i", 0.2479, 0, 0.3732], ["Au", "4i", 0.2511, 0, 0.8751], ["Au", "4i", 0.4991, 0, 0.2466]], "relaxed_in": "r²SCAN", "starting_structure": "a calculated one from the Alexandria database"}, "ground_state": {"method": "r²SCAN", "program": "dft", "energy_above_hull_meV_per_atom": 86, "magnetic_order": "ferromagnetic"}, "notes_on_the_results": {"notes": ["The parameters are for atoms at rest. Velocities are for the γ ray of 77.3 keV. The splitting has the sign of eQVzz, for the ground level's tabulated quadrupole moment Q of +547 mb (Stone, IAEA, INDC(NDS)-0833, 2021). A site's number counts its element's sites in the structure's order.", "At Au1 the isomer shift comes out as −0.22 mm/s.", "At Au1 the calculation gives a contact hyperfine field of −31.9 T, counted as positive along the crystal's net spin moment.", "At Au2 the isomer shift comes out as +0.60 mm/s.", "At Au2 the calculation gives a contact hyperfine field of −85.7 T, counted as positive along the crystal's net spin moment.", "At Au3 the isomer shift comes out as +0.03 mm/s.", "At Au3, a coarser mesh of k-points changes the quadrupole splitting by 0.01 mm/s.", "At Au3 the calculation gives a contact hyperfine field of −70.8 T, counted as positive along the crystal's net spin moment.", "By Löwdin's projections in the DFT code, Au1's d orbitals hold 9.74 electrons, and dxy + dx²−y² − (dxz + dyz)/2 − dz² is 0.00, with z along the axis of Vzz; Au2's d orbitals hold 9.74 electrons, and dxy + dx²−y² − (dxz + dyz)/2 − dz² is 0.00, with z along the axis of Vzz; Au3's d orbitals hold 9.74 electrons, and dxy + dx²−y² − (dxz + dyz)/2 − dz² is 0.00, with z along the axis of Vzz. These counts move charge from anions to cations, so they compare only between sites with like neighbours, and to about 0.03 electron. A positive imbalance makes Vzz more positive, but uneven p orbitals, which aren't counted, often outweigh it.", "The isomer shift is against a source in Pt, from the density at the nucleus by a straight line that is fitted to the measured shifts of 12 sites. It misses those by nearly a fifth of their range, so the shift isn't given as a value."]}, "run_times": {"this_property": ["r²SCAN single point with electric field gradients (8 atoms, 2,880 k-points, spin-polarised): 1.8 min on 16 vCPUs (Intel Xeon).", "r²SCAN single point with electric field gradients on a coarser k-mesh as a check (8 atoms, 1,512 k-points, spin-polarised): 57 s on 16 vCPUs (Intel Xeon).", "r²SCAN single point (8 atoms, 768 k-points, spin-polarised): 81 s on 16 vCPUs (Intel Xeon).", "Together these used 66 vCPU-minutes."]}}